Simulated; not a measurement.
{"formula": "BaSrTiO4", "space_group": "I4mm", "property": "lattice thermal conductivity", "of": {"temperature_K": 600}, "method": {"name": "the phonons' Boltzmann equation with three-phonon, four-phonon and isotope scattering, and wave-like tunnelling between branches, on forces from r²SCAN", "program": "The DFT code, phono3py 4.13 and FourPhonon 1.3, with our own scripts for the force constants", "known_error": "In our tests near 300 K, some in PBEsol, crystals that were too anharmonic for this method or had imaginary modes came out at 0.3 to 4 times the measured value."}, "notes": ["Ba and Sr are ordered here on sites with like surroundings, over which a real sample may mix them at random. The conductivity is the ordered model's. Scattering by disorder is left out, so the disordered alloy's may be several times lower, above all where it mixes unlike masses.", "An element's sites are numbered in the order in which the structure lists them.", "Wavevectors q are in the reciprocal axes of the conventional cell.", "The remaining notes are on the crystal's structure and ground state.", "The gap in r²SCAN is typically 20 to 30% too narrow, by our tests."], "caution": "Some of these results are doubtful; see the notes after them.", "structure": {"cell": {"a": 3.95, "c": 13}, "sites": [["Ba", "2a", 0, 0, 0], ["Sr", "2a", 0, 0, 0.2888], ["Ti", "2a", 0, 0, 0.6498], ["O", "2a", 0, 0, 0.4952], ["O", "2a", 0, 0, 0.8003], ["O", "4b", 0, 0.5, 0.1524]], "relaxed_in": "r²SCAN", "starting_structure": "a calculated one from the Alexandria database"}, "values": {"conductivity_W_per_m_K": null}, "ground_state": {"method": "r²SCAN", "program": "dft", "energy_above_hull_meV_per_atom": 24, "magnetic_order": "none"}, "notes_on_the_results": {"notes": ["The conductivity isn't settled, since at 600 K the calculated widths of its phonons are on average 13.1% of their frequencies, and we trust this perturbation theory only up to 8%. Without four-phonon scattering, whose calculated rates are unsure once they are so high, the mean width would be 7.9%. The fitted force constants give no imaginary phonon.", "The solution itself came to 1.86 W/(m K), as a mean over directions. That and the figures below may be far off, and count as no values. In our tests, crystals that were too anharmonic mostly came out at 0.4 to 0.9 times their measured conductivities, but CuI at 4 times. The force constants were fitted to the forces in 148 randomly displaced supercells, with Born charges found by perturbation theory with r²SCAN.", "By direction, the solution came to 2.20 W/(m K) in the plane of a and b, and 1.17 along c.", "The heat capacity is 2.72 MJ/(m³ K). In displacements as large as classical thermal motion's, the cubic forces are 18% of the harmonic ones. The strongest bonds set that figure, which says little of a loosely held atom. Over all the modes, most of which carry little heat, the phonons' widths are on average 13.1% of their frequencies, and would be 7.9% without four-phonon scattering. Four-phonon collisions make 24% of the scattering of those that carry the heat.", "Half of the heat is carried by phonons below 92 cm⁻¹, and nine tenths below 363, in a spectrum that reaches 767. Half is carried by free paths of over 1.5 nm, in modes that hold 2.8% of the heat capacity. Half is carried by phonons that are faster than 3.2 km/s, and half by those that live longer than 0.81 ps. These medians follow whichever modes still carry the heat, so more scattering can raise them.", "By frequency, in steps of 50 cm⁻¹ from zero, the shares of the heat are 30, 21, 7, 10, 5, 9, 6, 6 and 2%, with 3% above 450. By branch, counted from the lowest at each wavevector, the first 6 carry 22, 16, 15, 1, 4 and 1%, and the other 15 together 42%.", "These are the 8 modes with the largest shares of the heat on this mesh of 1,690 wavevectors, each with its number of equivalent wavevectors, its frequency, speed and lifetime, and their joint share: branch 1 at q = (1/13, 0, 0), ×4, 20 cm⁻¹, 3.2 km/s, 27 ps, 4.8%; branch 3 at q = (0, 0, 1/5), ×2, 31 cm⁻¹, 5.9 km/s, 12 ps, 2.7%; branch 2 at q = (1/13, 0, 1/5), ×8, 29 cm⁻¹, 3.4 km/s, 6.5 ps, 2.1%; branch 2 at q = (1/13, 0, 0), ×4, 25 cm⁻¹, 3.6 km/s, 8.9 ps, 2.1%; branch 3 at q = (1/13, 0, 1/5), ×8, 49 cm⁻¹, 5.7 km/s, 1.9 ps, 2.0%; branch 1 at q = (0, 0, 1/5), ×2, 16 cm⁻¹, 3.0 km/s, 29 ps, 1.6%; branch 2 at q = (0, 0, 1/5), ×2, 16 cm⁻¹, 3.0 km/s, 29 ps, 1.6%; branch 1 at q = (1/13, 1/13, 0), ×4, 28 cm⁻¹, 3.1 km/s, 12 ps, 1.6%. The modes nearest Γ also stand for the longer waves that the mesh misses, so their shares, and those of the lowest frequencies, depend on the mesh. The four-phonon rates are sampled at random, so the lifetime and share of a mode that is scattered mostly that way can be far off.", "It would be 24% higher without four-phonon scattering, the same with one isotope of each element, and 2% lower by relaxation times, which treat every collision as resisting the flow. Tunnelling between modes gives 40% of it, or 0.74 W/(m K), which is left out of the shares of the heat above. Our own correction for the longest sound waves, which phono3py's mesh samples poorly, gives 6% of the conductivity. In grains of 100 nm, whose walls scatter every phonon, it is 1.74 W/(m K), or 94% as much. That includes 0.74 W/(m K) of tunnelling, which was calculated again with the walls' scattering added to the modes' widths. Of the heat in those grains, tunnelling aside, half is carried below 118 cm⁻¹ and nine tenths below 372, and the lowest three branches carry 47%. With tunnelling, the conductivity within such a grain is 2.09 W/(m K) along a, 2.09 along b and 1.04 along c. Tunnelling isn't calculated again for the mean values without four-phonon scattering and with one isotope of each element, but is held at 0.74 W/(m K).", "By the fitted force constants, the lowest optical mode at Γ is 80 cm⁻¹, moving the atoms mostly perpendicular to c, with 55% of its kinetic energy on O (29% on O2 and 19% on O3), 22% on Sr and 21% on Ti; and the lowest mode of the waves that double the cell, at the zone-boundary point q = (0, 0, 1), is 58 cm⁻¹, moving the atoms mostly perpendicular to c, with 53% of its kinetic energy on Ba, 19% on Ti, 14% on Sr and 14% on O. A mode can be low because its atoms are heavy, so these shares needn't show which atom is held most loosely.", "At 600 K its phonons are strongly damped. Heat then also shifts their frequencies, which is left out, and can change the value by a third or more.", "A separate calculation of its harmonic spectrum, by frozen waves, found no imaginary mode at its own wavevectors."]}, "run_times": {"this_property": ["Drawing of randomly displaced supercells: 1 s on 4 vCPUs (AMD EPYC).", "r²SCAN single point, 152 runs: from 8 s (21 atoms, 12 k-points) to 23 s (35 atoms, 12 k-points) on 4 vCPUs (AMD EPYC), summing to 36 min.", "r²SCAN DFPT permittivity and Born charges with their ground state (7 atoms, 147 k-points, further k-points of its own for the field's response): 18 s on 4 vCPUs (AMD EPYC).", "phono3py and FourPhonon, phonon Boltzmann transport with three-phonon scattering and randomly sampled four-phonon processes, after a fit of force constants to given forces (7 atoms, 1,690 three-phonon q-points): 4.7 min on 16 vCPUs (AMD EPYC).", "Together these used 3.7 vCPU-hours."]}}